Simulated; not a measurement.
{"formula": "Nd2Zr2O7", "space_group": "Fd-3m", "property": "sound speeds, the Debye temperature, and rough estimates of the thermal conductivity", "method": {"name": "Christoffel's equation for sound, starting from the crystal as relaxed in rev-vdW-DF2", "program": "VASP 6.6.1", "run_in": "rev-vdW-DF2", "by_quantity": ["Debye temperature, longitudinal speed of sound, transverse speed of sound: rev-vdW-DF2, from the elastic constants"], "in_general": "The elastic constants, from strained cells in the ground state's own method, give the speeds and the Debye temperature. Cahill's model gives the conductivity of a glass, and Slack's formula a rough one for the crystal, with no scattering calculated and the anharmonicity guessed from Poisson's ratio. In our test on 51 measured crystals, with r²SCAN's elastic constants, Slack's was typically off by a factor of 2.6, either way. The ground state's own program gives the stresses. Our own scripts fit the elastic constants to them, and apply the published formulas.", "caveats": ["Our PAW files hold the 4f electrons of Nd in the core, as those of a trivalent ion, so its 4f moments and levels are left out unless a method treats that shell by name."]}, "values": {"longitudinal_sound_speed_of_a_polycrystal_in_km/s": 6.75, "shear_sound_speed_of_a_polycrystal_in_km/s": 3.78, "Debye_mean_of_the_sound_speeds_in_km/s": 4.2, "highest_sound_speed_in_any_direction_in_km/s": 6.77, "lowest_sound_speed_in_any_direction_in_km/s": 3.74, "acoustic_impedance_of_a_polycrystal_in_MRayl": 42.6, "Debye_temperature_from_the_elastic_constants_in_K": 520, "least_lattice_thermal_conductivity_at_300_K_by_Cahill's_model_in_W/(m_K)": 1.14, "lattice_thermal_conductivity_at_300_K_by_Slack's_formula_in_W/(m_K)": 9.2}, "structure": {"origin_choice": 2, "cell": {"a": 10.707}, "sites": [["Nd", "16c", 0, 0, 0], ["Zr", "16d", 0.5, 0.5, 0.5], ["O", "8a", 0.125, 0.125, 0.125], ["O", "48f", 0.4151, 0.125, 0.125]], "relaxed_in": "rev-vdW-DF2", "starting_structure": "a measured one from the Crystallography Open Database"}, "notes_on_the_results": {"notes": ["Sound, from the elastic constants by VASP's rev-vdW-DF2: in a polycrystal 6.75 km/s lengthwise and 3.78 in shear, from a bulk modulus of 168 GPa, a shear modulus of 90.0 GPa and a density of 6.31 g/cm³. Its acoustic impedance is 42.6 MRayl.", "The three waves' speeds in km/s are 6.73, 3.80 and 3.80 along a. Over all directions they range from 3.74 to 6.77.", "Debye temperature: 520 K, from a mean speed of 4.20 km/s, which is over the single crystal's directions and weights the slowest waves most.", "Cahill's model gives 1.14 W/(m K) at 300 K for the conductivity that its lattice would have as a glass, which is roughly the least that it could have.", "Slack's formula gives 9.2 W/(m K) at 300 K, for 22 atoms in the primitive cell and a Grüneisen parameter of 1.61, which is only guessed from Poisson's ratio, 0.27. No scattering of phonons was calculated."]}, "run_times": {"this_calculation": ["The learned potential PET-OMat, finite-difference Hessian to precondition DFT's relaxation, 2 runs (22 atoms): 11 to 13 s each on 4 vCPUs (AMD EPYC).", "VASP, rev-vdW-DF2 relaxation in a fixed cell for the elastic constants, 2 runs (22 atoms, 4×4×4 k-mesh, 2 steps): 4.2 to 4.3 min each on 32 vCPUs (AMD EPYC).", "Together these used 4.5 vCPU-hours."]}}